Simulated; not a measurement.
{"formula": "Mg3V2O8", "space_group": "R-3m", "property": "lattice thermal conductivity", "of": {"temperature_K": 600}, "method": {"name": "the phonons' Boltzmann equation with three-phonon, four-phonon and isotope scattering, and wave-like tunnelling between branches, on forces from r²SCAN", "program": "The DFT code, phono3py 4.13 and FourPhonon 1.3, with our own scripts for the force constants", "known_error": "In our test of r²SCAN near 300 K on 44 crystals that are bonded in three dimensions, it lay typically 13% above single crystals' measured values and 50% above polycrystals', and one in ten was off by a factor of 2."}, "notes": ["The crystal is taken as perfectly ordered, and any mixing of its elements on one kind of site, as in a solid solution, would usually lower the conductivity, and greatly if their masses differ widely.", "The conductivity is a mean over directions, for the perfect lattice as it is at 0 K, whether or not that survives to this temperature.", "The force constants were fitted to the forces in 88 randomly displaced supercells, with Born charges found by perturbation theory with r²SCAN.", "The strongest bonds set the cubic forces' share, which says little of a loosely held atom.", "The carriers' medians are weighted by the heat that each mode carries, and that of the free path needn't be the product of the other two. These medians follow whichever modes still carry the heat, so more scattering can raise them.", "Branches are counted from the lowest at each wavevector.", "The phonons' mesh has 729 wavevectors, and a listed mode's share of the heat is that of all its equivalent wavevectors together. The modes nearest Γ also stand for the longer waves that the mesh misses, so their shares, and those of the lowest frequencies, depend on the mesh.", "Tunnelling between branches is in the conductivity, and is left out of the shares of the heat and of the medians.", "The grains' walls are taken to scatter every phonon. The values by axis within one grain have the bulk crystal's tunnelling.", "An element's sites are numbered in the order in which the structure lists them.", "Wavevectors q are in the reciprocal axes of the conventional cell.", "The remaining notes are on the crystal's structure and ground state.", "In our tests on thirteen oxides of pentavalent V, the gap in r²SCAN was from 13% narrower than the measured one to 30% wider, and more often wider."], "caution": "The crystal's structure or ground state is in some doubt; see the notes after the results.", "values": {"conductivity_W_per_m_K": 4.7, "conductivity_by_axis_W_per_m_K": {"a": 4.5, "b": 4.5, "c": 5.0}, "isotopically_pure_conductivity_W_per_m_K": 4.7, "conductivity_in_100_nm_grains_W_per_m_K": 3.9, "conductivity_by_axis_within_one_100_nm_grain_W_per_m_K": {"a": 3.9, "b": 3.9, "c": 4.0}, "frequency_below_which_heat_is_carried_in_100_nm_grains_cm-1": {"50%": 115, "90%": 396}, "percent_of_heat_by_the_lowest_three_branches_in_100_nm_grains": 70, "lattice_thermal_diffusivity_mm2_per_s": 1.4, "isochoric_heat_capacity_MJ_per_m3_K": 3.42, "heat_carriers": {"median_free_path_nm": 13, "median_speed_km_per_s": 4.1, "median_lifetime_ps": 3.0, "percent_of_heat_capacity_that_carries_half_the_heat": 0.93}, "frequency_below_which_heat_is_carried_cm-1": {"50%": 95, "90%": 334}, "percent_of_heat_by_frequency_cm-1": {"0 to 100": 51, "100 to 200": 29, "200 to 300": 8, "300 to 400": 4, "400 to 500": 3, "500 to 600": 1, "over 600": 4}, "percent_of_heat_by_branch": {"1": 22, "2": 32, "3": 21, "4": 1, "5": 2, "6": 2, "7 to 39": 19}, "modes_that_carry_the_most_heat": [{"branch": 3, "at": "q = (0, 0, 1/3)", "equivalent_wavevectors": 2, "frequency_cm-1": 66, "speed_km_per_s": 8.0, "lifetime_ps": 16, "percent_of_heat": 4.6}, {"branch": 3, "at": "q = (1/9, 0, 0)", "equivalent_wavevectors": 6, "frequency_cm-1": 55, "speed_km_per_s": 7.6, "lifetime_ps": 7.8, "percent_of_heat": 4.5}, {"branch": 1, "at": "q = (1/9, 0, 0)", "equivalent_wavevectors": 6, "frequency_cm-1": 32, "speed_km_per_s": 4.5, "lifetime_ps": 19, "percent_of_heat": 3.8}, {"branch": 2, "at": "q = (1/9, 0, 1/3)", "equivalent_wavevectors": 6, "frequency_cm-1": 48, "speed_km_per_s": 4.5, "lifetime_ps": 16, "percent_of_heat": 3.2}, {"branch": 2, "at": "q = (1/9, 0, 0)", "equivalent_wavevectors": 6, "frequency_cm-1": 33, "speed_km_per_s": 4.6, "lifetime_ps": 13, "percent_of_heat": 2.8}, {"branch": 3, "at": "q = (1/9, 0, 1/3)", "equivalent_wavevectors": 6, "frequency_cm-1": 86, "speed_km_per_s": 7.4, "lifetime_ps": 4.7, "percent_of_heat": 2.5}, {"branch": 2, "at": "q = (0, 1/9, 1/3)", "equivalent_wavevectors": 6, "frequency_cm-1": 50, "speed_km_per_s": 4.5, "lifetime_ps": 12, "percent_of_heat": 2.3}, {"branch": 1, "at": "q = (0, 1/9, 1/3)", "equivalent_wavevectors": 6, "frequency_cm-1": 47, "speed_km_per_s": 4.3, "lifetime_ps": 11, "percent_of_heat": 2.1}], "heat_capacity_weighted_anharmonic_linewidth_percent_of_frequency": 3.4, "cubic_forces_at_classical_thermal_displacements_percent_of_harmonic": 21, "four_phonon_percent_of_heat_carrying_phonons_scattering": 10, "tunnelling_percent_of_conductivity": 16}, "structure": {"cell": {"a": 5.992, "c": 13.728}, "sites": [["Mg", "9d", 0.5, 0, 0.5], ["V", "6c", 0, 0, 0.3759], ["O", "6c", 0, 0, 0.2445], ["O", "18h", 0.154, 0.846, 0.5824]], "relaxed_in": "r²SCAN", "starting_structure": "a calculated one from the Materials Project"}, "ground_state": {"method": "r²SCAN", "program": "dft", "energy_above_hull_meV_per_atom": 19, "magnetic_order": "none"}, "notes_on_the_results": {"notes": ["The conductivity would be 11% higher without four-phonon scattering, and unchanged in the relaxation-time approximation.", "Our own correction for the longest sound waves, which phono3py's mesh samples poorly, gives 11% of the conductivity.", "Tunnelling isn't calculated again for the mean values without four-phonon scattering, with one isotope of each element and in grains, but is held at 0.73 W/(m K).", "By the fitted force constants, the lowest optical mode at Γ is 178 cm⁻¹, moving the atoms mostly perpendicular to c, with 57% of its kinetic energy on V and 43% on O (42% on O2); and the lowest mode of the waves that double the cell, at q = (0, 0, 3/2), is 110 cm⁻¹, moving the atoms mostly perpendicular to c, with 38% of its kinetic energy on O (35% on O2), 37% on Mg and 25% on V.", "A separate calculation of its harmonic spectrum, by frozen waves, found no imaginary mode at its own wavevectors.", "The remaining notes are on the crystal's structure and ground state.", "The crystal lies 19 meV per atom above another structure of this formula, one from the Materials Project in space group Cmce."]}, "run_times": {"this_property": ["Drawing of randomly displaced supercells: 2 s on 4 vCPUs (AMD EPYC).", "r²SCAN single point, 46 runs: from 9 s (39 atoms, 6 k-points) to 27 s (65 atoms, 4 k-points) on 4 vCPUs (AMD EPYC), summing to 14 min.", "r²SCAN single point, 46 runs: from 8 s (52 atoms, 12 k-points) to 17 s (65 atoms, 9 k-points) on 16 vCPUs (AMD EPYC), summing to 8.9 min.", "r²SCAN DFPT permittivity and Born charges with their ground state (13 atoms, 4×4×4 k-mesh, further k-points of its own for the field's response): 7 s on 16 vCPUs (AMD EPYC).", "phono3py and FourPhonon, phonon Boltzmann transport with three-phonon scattering and randomly sampled four-phonon processes, after a fit of force constants to given forces (13 atoms, 729 three-phonon q-points): 5.0 min on 16 vCPUs (AMD EPYC).", "Together these used 4.7 vCPU-hours."]}}